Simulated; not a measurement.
{"series": "on Si(100)-(2×1), with one H on each dimer atom: M(OEt)₅ binds at Si–H and loses OEt as EtOH", "what_changes": "the central atom M", "about": "These values are gathered from the members' own records, and the series may have further members that aren't given here. A pair of members is compared in the methods that have both. The methods disagree on it if two put it in opposite orders, each by more than any stated margin, and it's otherwise too close to tell if one is within that margin. Signs are counted likewise. A percentage is null where the mean size is within the margin. Agreement between methods doesn't show that they're right.", "quantities": [{"quantity": "the barrier from the lowest earlier minimum on the surface to the saddle, in eV", "methods_and_checks": ["Plane-wave PAW DFT on slabs in VASP 6.6.1, with no zero-point terms. A learned potential proposed the structures, r²SCAN+rVV10 converged them, and any other method is a single point on those. This sort of step hasn't been checked against measurements. Where 17 of our saddles' energies from the gas were set against experiments, mostly for small molecules on silicon and metals, r²SCAN+rVV10 was off by 0.38 eV on average (70% of their mean size), and too low in 16. On the same structures the error was 0.30 eV (55%) in rev-vdW-DF2, 0.28 eV (51%) in RPBE. These checks, and any counts of repeated searches, are from calculations in our DFT code, another code. On our DFT code's structures for 81 cases, VASP's barriers and energies differed from that code's by a mean 0.016 eV in r²SCAN+rVV10 (1.4% of their mean size), by 0.009 eV or less in HSE06-D3(BJ) and RPBE (under 1%), and by 0.031 eV in rev-vdW-DF2 (3%). In the 38 quickest of 64 cases that were repeated whole, r²SCAN+rVV10's values differed by a median 0.013 eV (1%). But three of those searches ended with another path or site, and had values up to fourfold, or 1.5 eV, apart. RPBE has no dispersion term, so can put a state that dispersion binds, as it does a large adsorbed molecule, far too high. The methods' agreement is therefore also counted without it. A value “on a cluster” is a hybrid's on the slab, corrected to the named method on a cluster that is cut from it, and so isn't independent of that hybrid's."], "members": [{"member": "Nb (monomer)", "note": "Its own record lists a doubt.", "r²SCAN+rVV10": 0.95, "HSE06-D3(BJ)": 0.93, "rev-vdW-DF2": 0.91, "RPBE": 1.0, "ωB97M-V on a cluster": 1.15}, {"member": "Ta (monomer)", "note": "Its own record lists a doubt.", "r²SCAN+rVV10": 1.02, "HSE06-D3(BJ)": 1.02, "rev-vdW-DF2": 1.01, "RPBE": 1.46, "ωB97M-V on a cluster": 1.22}], "agreement": {"margin": 0.03, "all methods but RPBE and ωB97M-V on a cluster": {"on_each_member's_sign": {"agree": 2, "disagree": 0}, "on_each_pair's_order": {"agree": 1, "disagree": 0}}, "all methods": {"on_each_member's_sign": {"agree": 2, "disagree": 0}, "on_each_pair's_order": {"agree": 1, "disagree": 0}}, "HSE06-D3(BJ) against r²SCAN+rVV10": {"on_each_member's_sign": {"agree": 2, "disagree": 0}, "on_each_pair's_order": {"agree": 1, "disagree": 0}, "mean_difference": -0.01, "mean_absolute_difference_as_percent_of_the_mean_size": 1.0, "mean_absolute_difference_in_changes_between_members_as_percent_of_their_mean_size": 28.6}, "rev-vdW-DF2 against r²SCAN+rVV10": {"on_each_member's_sign": {"agree": 2, "disagree": 0}, "on_each_pair's_order": {"agree": 1, "disagree": 0}, "mean_difference": -0.025, "mean_absolute_difference_as_percent_of_the_mean_size": 2.5, "mean_absolute_difference_in_changes_between_members_as_percent_of_their_mean_size": 42.9}, "RPBE against r²SCAN+rVV10": {"on_each_member's_sign": {"agree": 2, "disagree": 0}, "on_each_pair's_order": {"agree": 1, "disagree": 0}, "mean_difference": 0.245, "mean_absolute_difference_as_percent_of_the_mean_size": 24.9, "mean_absolute_difference_in_changes_between_members_as_percent_of_their_mean_size": 557.1}, "ωB97M-V on a cluster against r²SCAN+rVV10": {"on_each_member's_sign": {"agree": 2, "disagree": 0}, "on_each_pair's_order": {"agree": 1, "disagree": 0}, "mean_difference": 0.2, "mean_absolute_difference_as_percent_of_the_mean_size": 20.3, "mean_absolute_difference_in_changes_between_members_as_percent_of_their_mean_size": 0.0}}}, {"quantity": "the largest rise on the whole way from the reactants to the products, any desorption included, in eV", "methods_and_checks": ["Plane-wave PAW DFT on slabs in VASP 6.6.1, with no zero-point terms. A learned potential proposed the structures, r²SCAN+rVV10 converged them, and any other method is a single point on those. This sort of step hasn't been checked against measurements. Where 17 of our saddles' energies from the gas were set against experiments, mostly for small molecules on silicon and metals, r²SCAN+rVV10 was off by 0.38 eV on average (70% of their mean size), and too low in 16. On the same structures the error was 0.30 eV (55%) in rev-vdW-DF2, 0.28 eV (51%) in RPBE. These checks, and any counts of repeated searches, are from calculations in our DFT code, another code. On our DFT code's structures for 81 cases, VASP's barriers and energies differed from that code's by a mean 0.016 eV in r²SCAN+rVV10 (1.4% of their mean size), by 0.009 eV or less in HSE06-D3(BJ) and RPBE (under 1%), and by 0.031 eV in rev-vdW-DF2 (3%). In the 38 quickest of 64 cases that were repeated whole, r²SCAN+rVV10's values differed by a median 0.013 eV (1%). But three of those searches ended with another path or site, and had values up to fourfold, or 1.5 eV, apart. RPBE has no dispersion term, so can put a state that dispersion binds, as it does a large adsorbed molecule, far too high. The methods' agreement is therefore also counted without it. A value “on a cluster” is a hybrid's on the slab, corrected to the named method on a cluster that is cut from it, and so isn't independent of that hybrid's."], "members": [{"member": "Nb (monomer)", "note": "Its own record lists a doubt.", "r²SCAN+rVV10": 1.2, "HSE06-D3(BJ)": 0.97, "rev-vdW-DF2": 1.1, "RPBE": 1.99, "ωB97M-V on a cluster": 1.15}, {"member": "Ta (monomer)", "note": "Its own record lists a doubt.", "r²SCAN+rVV10": 1.27, "HSE06-D3(BJ)": 1.02, "rev-vdW-DF2": 1.14, "RPBE": 2.22, "ωB97M-V on a cluster": 1.22}], "agreement": {"margin": 0.03, "all methods but RPBE and ωB97M-V on a cluster": {"on_each_member's_sign": {"agree": 2, "disagree": 0}, "on_each_pair's_order": {"agree": 1, "disagree": 0}}, "all methods": {"on_each_member's_sign": {"agree": 2, "disagree": 0}, "on_each_pair's_order": {"agree": 1, "disagree": 0}}, "HSE06-D3(BJ) against r²SCAN+rVV10": {"on_each_member's_sign": {"agree": 2, "disagree": 0}, "on_each_pair's_order": {"agree": 1, "disagree": 0}, "mean_difference": -0.24, "mean_absolute_difference_as_percent_of_the_mean_size": 19.4, "mean_absolute_difference_in_changes_between_members_as_percent_of_their_mean_size": 28.6}, "rev-vdW-DF2 against r²SCAN+rVV10": {"on_each_member's_sign": {"agree": 2, "disagree": 0}, "on_each_pair's_order": {"agree": 1, "disagree": 0}, "mean_difference": -0.115, "mean_absolute_difference_as_percent_of_the_mean_size": 9.3, "mean_absolute_difference_in_changes_between_members_as_percent_of_their_mean_size": 42.9}, "RPBE against r²SCAN+rVV10": {"on_each_member's_sign": {"agree": 2, "disagree": 0}, "on_each_pair's_order": {"agree": 1, "disagree": 0}, "mean_difference": 0.87, "mean_absolute_difference_as_percent_of_the_mean_size": 70.4, "mean_absolute_difference_in_changes_between_members_as_percent_of_their_mean_size": 228.6}, "ωB97M-V on a cluster against r²SCAN+rVV10": {"on_each_member's_sign": {"agree": 2, "disagree": 0}, "on_each_pair's_order": {"agree": 1, "disagree": 0}, "mean_difference": -0.05, "mean_absolute_difference_as_percent_of_the_mean_size": 4.0, "mean_absolute_difference_in_changes_between_members_as_percent_of_their_mean_size": 0.0}}}, {"quantity": "the saddle's energy from the gas, in eV", "methods_and_checks": ["Plane-wave PAW DFT on slabs in VASP 6.6.1, with no zero-point terms. A learned potential proposed the structures, r²SCAN+rVV10 converged them, and any other method is a single point on those. This sort of step hasn't been checked against measurements. Where 17 of our saddles' energies from the gas were set against experiments, mostly for small molecules on silicon and metals, r²SCAN+rVV10 was off by 0.38 eV on average (70% of their mean size), and too low in 16. On the same structures the error was 0.30 eV (55%) in rev-vdW-DF2, 0.28 eV (51%) in RPBE. These checks, and any counts of repeated searches, are from calculations in our DFT code, another code. On our DFT code's structures for 81 cases, VASP's barriers and energies differed from that code's by a mean 0.016 eV in r²SCAN+rVV10 (1.4% of their mean size), by 0.009 eV or less in HSE06-D3(BJ) and RPBE (under 1%), and by 0.031 eV in rev-vdW-DF2 (3%). In the 38 quickest of 64 cases that were repeated whole, r²SCAN+rVV10's values differed by a median 0.013 eV (1%). But three of those searches ended with another path or site, and had values up to fourfold, or 1.5 eV, apart. RPBE has no dispersion term, so can put a state that dispersion binds, as it does a large adsorbed molecule, far too high. The methods' agreement is therefore also counted without it. A value “on a cluster” is a hybrid's on the slab, corrected to the named method on a cluster that is cut from it, and so isn't independent of that hybrid's."], "members": [{"member": "Nb (monomer)", "note": "Its own record lists a doubt.", "r²SCAN+rVV10": 0.16, "HSE06-D3(BJ)": 0.01, "rev-vdW-DF2": 0.15, "RPBE": 1.99, "ωB97M-V on a cluster": 0.26}, {"member": "Ta (monomer)", "note": "Its own record lists a doubt.", "r²SCAN+rVV10": 0.2, "HSE06-D3(BJ)": 0.04, "rev-vdW-DF2": 0.19, "RPBE": 2.22, "ωB97M-V on a cluster": 0.27}], "agreement": {"margin": 0.03, "all methods but RPBE and ωB97M-V on a cluster": {"on_each_member's_sign": {"agree": 1, "disagree": 0, "too_close_to_tell": 1}, "on_each_pair's_order": {"agree": 0, "disagree": 0, "too_close_to_tell": 1}}, "all methods": {"on_each_member's_sign": {"agree": 1, "disagree": 0, "too_close_to_tell": 1}, "on_each_pair's_order": {"agree": 0, "disagree": 0, "too_close_to_tell": 1}}, "HSE06-D3(BJ) against r²SCAN+rVV10": {"on_each_member's_sign": {"agree": 1, "disagree": 0, "too_close_to_tell": 1}, "on_each_pair's_order": {"agree": 0, "disagree": 0, "too_close_to_tell": 1}, "mean_difference": -0.155, "mean_absolute_difference_as_percent_of_the_mean_size": 86.1, "mean_absolute_difference_in_changes_between_members_as_percent_of_their_mean_size": 25.0}, "rev-vdW-DF2 against r²SCAN+rVV10": {"on_each_member's_sign": {"agree": 2, "disagree": 0}, "on_each_pair's_order": {"agree": 1, "disagree": 0}, "mean_difference": -0.01, "mean_absolute_difference_as_percent_of_the_mean_size": 5.6, "mean_absolute_difference_in_changes_between_members_as_percent_of_their_mean_size": 0.0}, "RPBE against r²SCAN+rVV10": {"on_each_member's_sign": {"agree": 2, "disagree": 0}, "on_each_pair's_order": {"agree": 1, "disagree": 0}, "mean_difference": 1.93, "mean_absolute_difference_as_percent_of_the_mean_size": 1069.4, "mean_absolute_difference_in_changes_between_members_as_percent_of_their_mean_size": 475.0}, "ωB97M-V on a cluster against r²SCAN+rVV10": {"on_each_member's_sign": {"agree": 2, "disagree": 0}, "on_each_pair's_order": {"agree": 0, "disagree": 0, "too_close_to_tell": 1}, "mean_difference": 0.085, "mean_absolute_difference_as_percent_of_the_mean_size": 47.2, "mean_absolute_difference_in_changes_between_members_as_percent_of_their_mean_size": 75.0}}}, {"quantity": "the adsorption energy, in eV", "methods_and_checks": ["Plane-wave PAW DFT on slabs in VASP 6.6.1, with no zero-point terms. A learned potential proposed the structures, r²SCAN+rVV10 converged them, and any other method is a single point on those. This sort of step hasn't been checked against measurements. Where 17 of our saddles' energies from the gas were set against experiments, mostly for small molecules on silicon and metals, r²SCAN+rVV10 was off by 0.38 eV on average (70% of their mean size), and too low in 16. On the same structures the error was 0.30 eV (55%) in rev-vdW-DF2, 0.28 eV (51%) in RPBE. These checks, and any counts of repeated searches, are from calculations in our DFT code, another code. On our DFT code's structures for 81 cases, VASP's barriers and energies differed from that code's by a mean 0.016 eV in r²SCAN+rVV10 (1.4% of their mean size), by 0.009 eV or less in HSE06-D3(BJ) and RPBE (under 1%), and by 0.031 eV in rev-vdW-DF2 (3%). In the 38 quickest of 64 cases that were repeated whole, r²SCAN+rVV10's values differed by a median 0.013 eV (1%). But three of those searches ended with another path or site, and had values up to fourfold, or 1.5 eV, apart. RPBE has no dispersion term, so can put a state that dispersion binds, as it does a large adsorbed molecule, far too high. The methods' agreement is therefore also counted without it. A value “on a cluster” is a hybrid's on the slab, corrected to the named method on a cluster that is cut from it, and so isn't independent of that hybrid's."], "members": [{"member": "Nb (monomer)", "note": "Its own record lists a doubt.", "r²SCAN+rVV10": -0.79, "HSE06-D3(BJ)": -0.92, "rev-vdW-DF2": -0.76, "RPBE": 0.99, "ωB97M-V on a cluster": -0.89}, {"member": "Ta (monomer)", "note": "Its own record lists a doubt.", "r²SCAN+rVV10": -0.81, "HSE06-D3(BJ)": -0.99, "rev-vdW-DF2": -0.82, "RPBE": 0.76, "ωB97M-V on a cluster": -0.95}], "agreement": {"margin": 0.03, "all methods but RPBE and ωB97M-V on a cluster": {"on_each_member's_sign": {"agree": 2, "disagree": 0}, "on_each_pair's_order": {"agree": 0, "disagree": 0, "too_close_to_tell": 1}}, "all methods": {"on_each_member's_sign": {"agree": 0, "disagree": 2}, "on_each_pair's_order": {"agree": 0, "disagree": 0, "too_close_to_tell": 1}}, "HSE06-D3(BJ) against r²SCAN+rVV10": {"on_each_member's_sign": {"agree": 2, "disagree": 0}, "on_each_pair's_order": {"agree": 0, "disagree": 0, "too_close_to_tell": 1}, "mean_difference": -0.155, "mean_absolute_difference_as_percent_of_the_mean_size": 19.4, "mean_absolute_difference_in_changes_between_members_as_percent_of_their_mean_size": null}, "rev-vdW-DF2 against r²SCAN+rVV10": {"on_each_member's_sign": {"agree": 2, "disagree": 0}, "on_each_pair's_order": {"agree": 0, "disagree": 0, "too_close_to_tell": 1}, "mean_difference": 0.01, "mean_absolute_difference_as_percent_of_the_mean_size": 2.5, "mean_absolute_difference_in_changes_between_members_as_percent_of_their_mean_size": null}, "RPBE against r²SCAN+rVV10": {"on_each_member's_sign": {"agree": 0, "disagree": 2}, "on_each_pair's_order": {"agree": 0, "disagree": 0, "too_close_to_tell": 1}, "mean_difference": 1.68, "mean_absolute_difference_as_percent_of_the_mean_size": 209.4, "mean_absolute_difference_in_changes_between_members_as_percent_of_their_mean_size": null}, "ωB97M-V on a cluster against r²SCAN+rVV10": {"on_each_member's_sign": {"agree": 2, "disagree": 0}, "on_each_pair's_order": {"agree": 0, "disagree": 0, "too_close_to_tell": 1}, "mean_difference": -0.12, "mean_absolute_difference_as_percent_of_the_mean_size": 15.0, "mean_absolute_difference_in_changes_between_members_as_percent_of_their_mean_size": null}}}, {"quantity": "the reaction energy, in eV", "methods_and_checks": ["Plane-wave PAW DFT on slabs in VASP 6.6.1, with no zero-point terms. A learned potential proposed the structures, r²SCAN+rVV10 converged them, and any other method is a single point on those. This sort of step hasn't been checked against measurements. Where 17 of our saddles' energies from the gas were set against experiments, mostly for small molecules on silicon and metals, r²SCAN+rVV10 was off by 0.38 eV on average (70% of their mean size), and too low in 16. On the same structures the error was 0.30 eV (55%) in rev-vdW-DF2, 0.28 eV (51%) in RPBE. These checks, and any counts of repeated searches, are from calculations in our DFT code, another code. On our DFT code's structures for 81 cases, VASP's barriers and energies differed from that code's by a mean 0.016 eV in r²SCAN+rVV10 (1.4% of their mean size), by 0.009 eV or less in HSE06-D3(BJ) and RPBE (under 1%), and by 0.031 eV in rev-vdW-DF2 (3%). In the 38 quickest of 64 cases that were repeated whole, r²SCAN+rVV10's values differed by a median 0.013 eV (1%). But three of those searches ended with another path or site, and had values up to fourfold, or 1.5 eV, apart. RPBE has no dispersion term, so can put a state that dispersion binds, as it does a large adsorbed molecule, far too high. The methods' agreement is therefore also counted without it. A value “on a cluster” is a hybrid's on the slab, corrected to the named method on a cluster that is cut from it, and so isn't independent of that hybrid's."], "members": [{"member": "Nb (monomer)", "note": "Its own record lists a doubt.", "r²SCAN+rVV10": 0.41, "HSE06-D3(BJ)": 0.05, "rev-vdW-DF2": 0.34, "RPBE": 1.39, "ωB97M-V on a cluster": 0.26}, {"member": "Ta (monomer)", "note": "Its own record lists a doubt.", "r²SCAN+rVV10": 0.46, "HSE06-D3(BJ)": 0.03, "rev-vdW-DF2": 0.32, "RPBE": 1.3, "ωB97M-V on a cluster": 0.25}], "agreement": {"margin": 0.03, "all methods but RPBE and ωB97M-V on a cluster": {"on_each_member's_sign": {"agree": 1, "disagree": 0, "too_close_to_tell": 1}, "on_each_pair's_order": {"agree": 0, "disagree": 0, "too_close_to_tell": 1}}, "all methods": {"on_each_member's_sign": {"agree": 1, "disagree": 0, "too_close_to_tell": 1}, "on_each_pair's_order": {"agree": 0, "disagree": 1}}, "HSE06-D3(BJ) against r²SCAN+rVV10": {"on_each_member's_sign": {"agree": 1, "disagree": 0, "too_close_to_tell": 1}, "on_each_pair's_order": {"agree": 0, "disagree": 0, "too_close_to_tell": 1}, "mean_difference": -0.395, "mean_absolute_difference_as_percent_of_the_mean_size": 90.8, "mean_absolute_difference_in_changes_between_members_as_percent_of_their_mean_size": 140.0}, "rev-vdW-DF2 against r²SCAN+rVV10": {"on_each_member's_sign": {"agree": 2, "disagree": 0}, "on_each_pair's_order": {"agree": 0, "disagree": 0, "too_close_to_tell": 1}, "mean_difference": -0.105, "mean_absolute_difference_as_percent_of_the_mean_size": 24.1, "mean_absolute_difference_in_changes_between_members_as_percent_of_their_mean_size": 140.0}, "RPBE against r²SCAN+rVV10": {"on_each_member's_sign": {"agree": 2, "disagree": 0}, "on_each_pair's_order": {"agree": 0, "disagree": 1}, "mean_difference": 0.91, "mean_absolute_difference_as_percent_of_the_mean_size": 209.2, "mean_absolute_difference_in_changes_between_members_as_percent_of_their_mean_size": 280.0}, "ωB97M-V on a cluster against r²SCAN+rVV10": {"on_each_member's_sign": {"agree": 2, "disagree": 0}, "on_each_pair's_order": {"agree": 0, "disagree": 0, "too_close_to_tell": 1}, "mean_difference": -0.18, "mean_absolute_difference_as_percent_of_the_mean_size": 41.4, "mean_absolute_difference_in_changes_between_members_as_percent_of_their_mean_size": 120.0}}}]}